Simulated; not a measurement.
{"material": "amorphous SiO₂/largely crystalline HfO₂ with an oxide layer of 75% Sc and 25% In", "family": "dipole layers between amorphous silica and largely crystalline hafnia", "design": {"dopant": "Sc", "codopant": "In", "share": 25}, "added_cations_1e14_per_cm2": {"In": 1.81, "Sc": 5.44}, "method": "Learned potentials made this structure. NEP89 quenched the two films, and PET-MAD relaxed them, and then, with every mass set to 25 u, melted the middle of the stack at 5000 K, held it at 3200 K for 4.5 ps, cooled it to 1400 K in 9 ps and then to 100 K, and relaxed it. r²SCAN at 500 eV (PAW, Γ point, dipole correction) then relaxed it for up to 12 steps, towards 0.12 eV/Å. Atoms tagged 0 stayed where the potentials put them, and those tagged 2 moved as one body. The undoped stacks' and crystalline oxides' values were calculated beforehand in the DFT code, with the same PAW files. A threshold shift is the vacuum step of a blank, which is the same stack with a layer of HfO₂, less this stack's.", "check_against_measurements": "This method missed its check: for six elements, differences between mean shifts were 0.32 V off, where 0.25 was allowed and predicting no change gives 0.44. That supports a large change's direction, and not its size. The other quantities are unchecked. No measured shift was compared for In. Measured with Sc alone, in other stacks: −0.05 V for a whole film of its oxide, with fixed charge taken out (Adachi et al., ECS Transactions 11(4), 157, 2007).", "limits": "There is no silicon channel, gate metal or fixed charge, and the layer was put at the interface by hand. The potentials have no explicit long-range electrostatics. PET-MAD's energies favour large dipoles more than r²SCAN's do, so it probably exaggerates differences between layers. The slab's free faces can set its gap. The melt's height is fixed by an assumed volume for each oxide, which the added thickness mostly repeats.", "note": "This is one small glass. Its step scatters from glass to glass by 0.6 to 1.2 V, depending on the layer, so only the mean of many is a prediction. A state's shares are as the DFT code divides it among the atoms, and another division would give other shares.", "zero_of_the_shifts": "The blank only adds HfO₂ to HfO₂, which should shift nothing, yet its vacuum step lies 0.26 ± 0.05 V from that of the stack with no layer, for an unknown cause. So the zero of these shifts is unsure by about that much, and those from the blank were mostly more negative than the measured ones. This layer's mean shift is negative from the blank and positive from the stack with no layer, so the calculation doesn't show which way it moves a threshold.", "threshold_shift_of_all_cells_V": {"mean": -0.006, "standard_error": 0.071, "cells": 124, "mean_from_the_stack_with_no_layer": 0.261}, "r2SCAN": {"vacuum_step_hafnia_less_silica_eV": -2.113, "slab_gap_eV": 3.871, "highest_filled_state_shares": {"O": 0.94, "Si": 0.03, "Hf": 0.01, "In": 0.0, "Sc": 0.02}, "lowest_empty_state_shares": {"O": 0.5, "Si": 0.01, "Hf": 0.23, "In": 0.21, "Sc": 0.06}, "threshold_shift_V": 0.473, "largest_force_left_eV_per_angstrom": 0.097, "dopants": {"In": {"effective_coordination_number": 5.72, "oxygen_bond_angstrom": 2.173, "share_of_its_oxygens_on_Si": 0.25, "share_of_its_oxygens_on_Hf": 0.75}, "Sc": {"effective_coordination_number": 4.95, "oxygen_bond_angstrom": 2.072, "share_of_its_oxygens_on_Si": 0.32, "share_of_its_oxygens_on_Hf": 0.71}}, "Si_O_Si_bridges": 41, "oxygens_on_one_Si": 14, "O_O_bonds": 0}, "HSE06_on_that_structure": {"vacuum_step_hafnia_less_silica_eV": -2.239, "slab_gap_eV": 4.934}, "structure_from_the_learned_potentials": {"cell_angstrom": [10.5, 10.5, 29.0], "elements": "O O Si O Si O Si O O O O Si O Si O O Si O O O O O O Si O O O O Si O O O Si Si Si O O Si O O Si O Si O O Si Si O O Si O Si Si O Si Si O O O O O O O O O O O Si O O Si Si O O Hf Hf O O O Hf Hf O O O O Hf Hf O Hf O Hf Hf O O O O O O O Hf Hf O O O O O O O O O Hf Hf O O O Hf Hf O O Hf O Hf O O O O Hf O Hf Hf O Hf Hf O O O O O Hf O Hf O O O In O O O O O O Sc Sc O O O Sc Sc Sc Sc O O O In", "tags": "00001100111011010101000000110000100001011011001110101111010001100100101011122122111212212221211121221111211112211212122221222111222112221212122111111111111111111111", "positions_angstrom": [[2.664, 7.051, 7.56], [5.564, 3.476, 8.031], [6.219, 0.589, 7.061], [2.446, 10.055, 8.971], [5.898, 3.735, 11.212], [6.658, 0.129, 10.624], [6.163, 3.412, 6.53], [1.375, 8.033, 5.527], [9.494, 10.315, 12.563], [7.232, 6.934, 10.217], [0.171, 7.313, 12.089], [8.824, 4.387, 7.348], [5.789, 5.357, 11.336], [5.356, 3.148, 14.214], [7.292, 1.156, 8.173], [1.418, 5.456, 10.778], [5.41, 6.345, 6.037], [4.354, 7.008, 9.89], [6.736, 7.254, 5.728], [10.433, 9.656, 10.131], [0.376, 8.959, 7.778], [8.032, 5.595, 8.028], [9.531, 3.603, 8.589], [0.558, 3.048, 8.611], [3.46, 4.846, 8.609], [6.916, 9.828, 6.326], [6.019, 3.315, 12.75], [7.001, 2.842, 10.383], [0.179, 8.973, 6.18], [4.008, 6.889, 5.343], [3.392, 2.081, 8.631], [5.607, 4.732, 5.713], [1.167, 4.026, 11.494], [7.649, 8.38, 6.518], [3.836, 6.4, 8.486], [9.908, 4.815, 6.208], [5.872, 1.86, 6.064], [10.184, 0.352, 11.19], [5.21, 6.528, 7.636], [1.626, 7.794, 9.865], [1.486, 0.07, 15.116], [7.77, 8.082, 8.129], [5.725, 6.892, 10.777], [9.766, 6.718, 9.628], [9.162, 8.438, 5.881], [3.307, 0.58, 8.009], [8.271, 6.843, 9.028], [1.155, 0.899, 11.549], [0.045, 4.348, 12.704], [0.934, 4.253, 6.102], [2.331, 3.341, 12.424], [4.21, 3.451, 8.895], [7.495, 1.336, 9.864], [1.907, 8.424, 17.745], [1.122, 9.162, 9.18], [5.854, 9.851, 11.848], [0.987, 2.714, 5.481], [4.505, 3.311, 10.486], [1.383, 4.032, 7.632], [1.86, 5.415, 5.469], [4.829, 0.07, 7.757], [0.973, 3.086, 10.162], [9.048, 1.257, 10.378], [2.594, 0.757, 6.554], [7.766, 3.491, 6.549], [6.971, 8.389, 18.416], [0.278, 0.039, 5.673], [2.464, 6.873, 5.94], [5.667, 8.224, 11.693], [0.528, 1.597, 7.862], [0.573, 6.834, 10.62], [1.073, 1.298, 6.332], [7.834, 0.25, 15.529], [4.635, 4.431, 14.844], [8.677, 4.996, 19.546], [2.303, 8.686, 23.236], [0.832, 8.689, 21.843], [7.532, 0.167, 19.286], [8.803, 8.698, 21.636], [2.305, 1.684, 23.236], [0.6, 6.927, 18.391], [9.576, 6.934, 19.911], [1.663, 5.652, 14.762], [1.157, 10.438, 23.657], [4.761, 10.478, 20.038], [2.304, 5.182, 23.234], [10.22, 3.436, 22.121], [4.98, 1.707, 18.149], [7.557, 5.188, 23.22], [3.602, 6.935, 23.606], [4.967, 6.937, 22.131], [3.487, 1.68, 19.559], [3.601, 10.436, 23.611], [7.386, 3.424, 19.987], [2.22, 3.225, 19.099], [2.006, 5.518, 17.765], [8.804, 1.687, 21.638], [4.548, 6.765, 19.912], [0.836, 5.185, 21.838], [4.965, 10.437, 22.133], [6.093, 3.506, 18.474], [10.344, 1.659, 17.914], [10.009, 10.42, 19.948], [1.678, 1.336, 14.157], [3.549, 8.691, 21.65], [9.995, 5.217, 17.948], [7.697, 2.479, 17.717], [1.894, 6.845, 19.906], [4.637, 3.495, 20.034], [6.079, 8.688, 21.837], [4.968, 3.436, 22.13], [0.701, 3.541, 17.598], [4.516, 4.875, 17.845], [6.081, 1.685, 21.844], [2.208, 0.072, 19.392], [10.222, 6.937, 22.119], [8.594, 8.91, 19.517], [8.854, 6.94, 23.589], [6.411, 10.435, 23.655], [7.556, 8.688, 23.222], [8.807, 5.189, 21.636], [5.818, 10.25, 18.297], [1.157, 3.437, 23.657], [8.852, 10.44, 23.599], [3.553, 1.684, 21.65], [4.417, 8.765, 18.227], [3.435, 8.911, 16.36], [2.422, 9.306, 14.663], [7.559, 1.686, 23.226], [10.219, 10.44, 22.123], [3.601, 3.432, 23.606], [3.232, 5.137, 19.491], [0.697, 10.33, 18.09], [6.081, 5.188, 21.836], [6.412, 3.44, 23.652], [1.159, 6.934, 23.652], [9.927, 8.681, 18.026], [8.852, 3.438, 23.592], [3.219, 5.218, 15.987], [3.553, 5.183, 21.65], [8.841, 9.532, 14.204], [0.835, 1.688, 21.841], [6.413, 6.939, 23.65], [2.115, 0.294, 16.643], [1.173, 3.398, 14.336], [7.078, 5.372, 18.312], [6.764, 9.944, 13.256], [4.431, 0.068, 12.063], [4.42, 1.823, 14.118], [9.23, 7.642, 14.473], [2.197, 3.431, 16.248], [8.777, 1.813, 19.496], [8.435, 2.132, 15.967], [10.428, 10.224, 15.382], [6.618, 2.578, 15.12], [10.005, 3.487, 19.914], [5.933, 0.544, 14.729], [2.882, 1.296, 12.441], [0.016, 6.349, 13.713], [3.11, 8.572, 19.677], [10.085, 3.278, 15.767], [4.196, 7.056, 16.239], [5.121, 10.062, 16.257], [5.594, 6.854, 18.018]]}, "structure_after_r2SCAN": {"cell_angstrom": [10.5, 10.5, 29.0], "elements": "O O Si O Si O Si O O O O Si O Si O O Si O O O O O O Si O O O O Si O O O Si Si Si O O Si O O Si O Si O O Si Si O O Si O Si Si O Si Si O O O O O O O O O O O Si O O Si Si O O Hf Hf O O O Hf Hf O O O O Hf Hf O Hf O Hf Hf O O O O O O O Hf Hf O O O O O O O O O Hf Hf O O O Hf Hf O O Hf O Hf O O O O Hf O Hf Hf O Hf Hf O O O O O Hf O Hf O O O In O O O O O O Sc Sc O O O Sc Sc Sc Sc O O O In", "tags": "00001100111011010101000000110000100001011011001110101111010001100100101011122122111212212221211121221111211112211212122221222111222112221212122111111111111111111111", "positions_angstrom": [[2.664, 7.051, 7.56], [5.564, 3.476, 8.031], [6.219, 0.589, 7.061], [2.446, 10.055, 8.971], [5.802, 3.706, 11.267], [6.482, 0.114, 10.565], [6.163, 3.412, 6.53], [1.375, 8.033, 5.527], [9.384, 10.225, 12.584], [7.238, 6.915, 10.228], [0.042, 7.298, 12.042], [8.824, 4.387, 7.348], [5.82, 5.332, 11.39], [4.964, 3.051, 14.218], [7.292, 1.156, 8.173], [1.385, 5.455, 10.789], [5.41, 6.345, 6.037], [4.355, 6.961, 9.905], [6.736, 7.254, 5.728], [10.371, 9.616, 10.114], [0.376, 8.959, 7.778], [8.032, 5.595, 8.028], [9.531, 3.603, 8.589], [0.558, 3.048, 8.611], [3.46, 4.846, 8.609], [6.916, 9.828, 6.326], [5.714, 3.257, 12.8], [6.915, 2.792, 10.47], [0.179, 8.973, 6.18], [4.008, 6.889, 5.343], [3.392, 2.081, 8.631], [5.607, 4.732, 5.713], [1.056, 4.022, 11.456], [7.649, 8.38, 6.518], [3.836, 6.4, 8.486], [9.908, 4.815, 6.208], [5.872, 1.86, 6.064], [10.055, 0.268, 11.198], [5.21, 6.528, 7.636], [1.621, 7.814, 9.897], [1.032, 0.046, 15.059], [7.77, 8.082, 8.129], [5.727, 6.848, 10.778], [9.776, 6.707, 9.574], [9.162, 8.438, 5.881], [3.307, 0.58, 8.009], [8.266, 6.841, 9.019], [1.008, 0.866, 11.523], [-0.226, 4.298, 12.499], [0.934, 4.253, 6.102], [2.113, 3.312, 12.485], [4.21, 3.451, 8.895], [7.396, 1.31, 9.868], [1.216, 8.293, 17.512], [1.107, 9.171, 9.183], [5.717, 9.82, 11.788], [0.987, 2.714, 5.481], [4.431, 3.345, 10.494], [1.383, 4.032, 7.632], [1.86, 5.415, 5.469], [4.829, 0.07, 7.757], [0.987, 3.058, 10.146], [8.921, 1.183, 10.421], [2.594, 0.757, 6.554], [7.766, 3.491, 6.549], [6.264, 8.264, 18.296], [0.278, 0.039, 5.673], [2.464, 6.873, 5.94], [5.611, 8.193, 11.672], [0.528, 1.597, 7.862], [0.547, 6.835, 10.598], [1.073, 1.298, 6.332], [7.378, 0.088, 15.518], [4.219, 4.316, 14.854], [7.963, 4.869, 19.385], [1.505, 8.564, 23.076], [0.035, 8.567, 21.682], [6.805, 0.043, 19.152], [8.006, 8.575, 21.475], [1.507, 1.562, 23.075], [-0.101, 6.813, 18.203], [8.846, 6.814, 19.745], [1.151, 5.548, 14.668], [0.36, 10.315, 23.497], [3.998, 10.36, 19.887], [1.506, 5.06, 23.073], [9.423, 3.313, 21.96], [4.281, 1.581, 18.008], [6.76, 5.065, 23.06], [2.804, 6.813, 23.446], [4.169, 6.814, 21.97], [2.742, 1.538, 19.384], [2.803, 10.313, 23.451], [6.638, 3.32, 19.896], [1.486, 3.106, 18.958], [1.321, 5.398, 17.602], [8.006, 1.564, 21.478], [3.813, 6.642, 19.756], [0.038, 5.063, 21.677], [4.167, 10.314, 21.973], [5.39, 3.369, 18.374], [9.621, 1.56, 17.685], [9.274, 10.314, 19.754], [1.222, 1.287, 14.089], [2.752, 8.568, 21.49], [9.309, 5.088, 17.798], [7.051, 2.399, 17.652], [1.152, 6.75, 19.735], [3.882, 3.355, 19.887], [5.282, 8.565, 21.677], [4.17, 3.313, 21.97], [0.063, 3.462, 17.424], [3.82, 4.742, 17.746], [5.284, 1.562, 21.683], [1.446, -0.054, 19.21], [9.425, 6.814, 21.959], [7.897, 8.791, 19.349], [8.057, 6.817, 23.428], [5.614, 10.312, 23.495], [6.759, 8.566, 23.062], [8.01, 5.066, 21.475], [5.116, 10.144, 18.159], [0.359, 3.314, 23.497], [8.055, 10.317, 23.438], [2.756, 1.561, 21.489], [3.712, 8.671, 18.092], [2.862, 8.765, 16.2], [1.872, 9.26, 14.522], [6.761, 1.563, 23.066], [9.421, 10.317, 21.963], [2.804, 3.31, 23.446], [2.496, 5.017, 19.345], [-0.009, 10.207, 17.812], [5.284, 5.065, 21.676], [5.614, 3.318, 23.491], [0.362, 6.812, 23.491], [9.223, 8.56, 17.845], [8.054, 3.316, 23.431], [2.68, 5.054, 15.882], [2.756, 5.06, 21.49], [8.482, 9.477, 14.137], [0.038, 1.565, 21.681], [5.616, 6.816, 23.49], [1.662, 0.209, 16.584], [0.654, 3.298, 14.21], [6.374, 5.235, 18.169], [6.627, 9.929, 13.181], [4.31, 0.012, 12.159], [3.996, 1.755, 14.098], [8.841, 7.59, 14.34], [1.63, 3.303, 16.147], [8.068, 1.678, 19.354], [7.975, 1.947, 15.994], [9.986, 10.206, 15.478], [6.168, 2.394, 15.118], [9.264, 3.355, 19.779], [5.509, 0.396, 14.614], [2.658, 1.258, 12.478], [-0.396, 6.273, 13.555], [2.349, 8.496, 19.499], [9.525, 3.205, 15.585], [3.596, 6.914, 16.127], [4.587, 9.888, 16.093], [4.92, 6.728, 17.902]]}, "run_times": ["melt and quench of 2 cells with the learned potential PET-MAD, 64 runs (164 atoms): 2,433 to 5,319 s each on 4 vCPUs (AMD EPYC, Intel Xeon).", "r²SCAN relaxation, 126 runs (164 atoms): 102 to 1,076 s each on 16 vCPUs (AMD EPYC, Intel Xeon).", "HSE06 single point, 4 runs (164 atoms): 652 to 1,494 s each on 16 vCPUs (AMD EPYC, Intel Xeon)."]}